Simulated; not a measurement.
{"formula": "HfNi7As2", "space_group": "I4/mmm", "property": "electric field gradients and quadrupole couplings", "method": {"name": "r²SCAN", "program": "our DFT code", "known_error": "In our tests on 74 crystals, none a known magnet or with a U, 83 quadrupole couplings lay typically 10% from the measured ones, but small ones can be far off, and in four salts with nearly degenerate d orbitals Fe's Mössbauer splittings were mostly 1.6 to 3 times too large."}, "notes": ["The gradients are for atoms at rest. Vzz is the tensor's principal value of largest size. A coupling is the size of eQVzz/h, for the isotope's tabulated quadrupole moment Q (Stone, IAEA, INDC(NDS)-0833, 2021). A site's number counts its element's sites in the structure's order.", "Spin–orbit coupling is left out, which can move the gradients at and beside Hf. In our tests it moved some heavy elements' by next to nothing, and Bi's in Bi₂Se₃ by over half.", "The gradients are those of the magnetic state, whose order, uneven filling of the orbitals or slight distortion can give a site a gradient or an asymmetry that the structure's symmetry forbids. Where it makes a site's atoms differ, the largest is given. An NQR line leaves out the hyperfine field of that order, which would split it."], "caution": "Some of these results are doubtful; see the notes after them.", "structure": {"cell": {"a": 3.707, "c": 18.946}, "sites": [["Hf", "2a", 0, 0, 0], ["Ni", "2b", 0, 0, 0.5], ["Ni", "4d", 0, 0.5, 0.25], ["Ni", "8g", 0, 0.5, 0.0981], ["As", "4e", 0, 0, 0.3259]], "relaxed_in": "r²SCAN", "starting_structure": "a calculated one from the Alexandria database"}, "values": {"sites": {"Hf": {"Vzz_1e21_V_per_m2": 0.52, "asymmetry": 0.0, "isotope": "177Hf", "quadrupole_coupling_size_MHz": 42.8, "highest_NQR_line_MHz": 9.16}, "Ni1": {"Vzz_1e21_V_per_m2": -2.44, "asymmetry": 0.0, "isotope": "61Ni", "quadrupole_coupling_size_MHz": 9.56, "highest_NQR_line_MHz": 4.78}, "Ni2": {"Vzz_1e21_V_per_m2": 0.57, "asymmetry": 0.0, "isotope": "61Ni", "quadrupole_coupling_size_MHz": 2.24, "highest_NQR_line_MHz": 1.12}, "Ni3": {"Vzz_1e21_V_per_m2": -0.81, "asymmetry": 0.39, "isotope": "61Ni", "quadrupole_coupling_size_MHz": 3.15, "highest_NQR_line_MHz": 1.62}, "As": {"Vzz_1e21_V_per_m2": 2.45, "asymmetry": 0.0, "Vzz_axis": "along c", "isotope": "75As", "quadrupole_coupling_size_MHz": 18.4, "highest_NQR_line_MHz": 9.19}}}, "ground_state": {"method": "r²SCAN", "program": "our DFT code", "energy_above_hull_meV_per_atom": 47, "magnetic_order": "ferromagnetic", "kind_of_order_is_decided_in_this_method": false}, "notes_on_the_results": {"notes": ["By Löwdin's projections, As's p orbital along the axis of Vzz holds 1.29 electrons, and the two across it 1.33 each on average. These counts move charge from anions to cations, so they compare only between sites with like neighbours, and to about 0.03 electron. In our tests an imbalance of under 0.2 electron followed the gradient poorly.", "The gradient at Ni1, Ni2 and Ni3 is less sure than the known error says. In our repeats of gradients over 0.3 × 10²¹ V/m² that passed our other checks, our DFT code's and VASP's sizes differed by over a quarter at 17 of 48 sites of Ni and 12 of 44 of Ir, against 4% of all others.", "At Hf, Ni1, Ni2 and Ni3, a coarser mesh of k-points may change the gradient by up to a quarter, or by 0.04 × 10²¹ V/m² where it is small.", "The remaining notes are on the crystal's structure and ground state.", "The magnetic order is undecided, since the lowest states are too close to rank with confidence. DFT often gives a metal weak moments that the real one lacks, so this one's may not be real."]}, "run_times": {"this_property": ["Our DFT code, r²SCAN single point with electric field gradients, 2 runs (10 atoms, spin-polarised): 80 s (1,600 k-points) and 1.8 min (3,125 k-points) on 16 vCPUs (AMD EPYC).", "Our DFT code, r²SCAN single point (10 atoms, 784 k-points, spin-polarised): 54 s on 16 vCPUs (AMD EPYC).", "Together these used 65 vCPU-minutes."]}}